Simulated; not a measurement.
{"material": "amorphous SiO₂/largely crystalline HfO₂ with an oxide layer of 75% Pm and 25% Eu", "family": "dipole layers between amorphous silica and largely crystalline hafnia", "design": {"dopant": "Eu", "codopant": "Pm", "share": 75}, "added_cations_1e14_per_cm2": {"Eu": 1.81, "Pm": 5.44}, "method": "Learned potentials made this structure. NEP89 quenched the two films, and PET-MAD relaxed them, and then, with every mass set to 25 u, melted the middle of the stack at 5000 K, held it at 3200 K for 4.5 ps, cooled it to 1400 K in 9 ps and then to 100 K, and relaxed it. r²SCAN in VASP at 420 eV (PAW, Γ point, dipole correction) then relaxed it for up to 12 steps, towards 0.12 eV/Å. Atoms tagged 0 stayed where the potentials put them, and those tagged 2 moved as one body. A threshold shift is the vacuum step of a blank, which is the same stack with a layer of HfO₂, less this stack's. The learned potential is poor for open 4f shells, so it melted Y in place of Eu, and only the DFT relaxation tells the two apart. There Eu is trivalent, with its 4f electrons held in the core, so their levels are left out of the gap. The learned potential is poor for open 4f shells, so it melted La in place of Pm, and only the DFT relaxation tells the two apart. There Pm is trivalent, with its 4f electrons held in the core, so their levels are left out of the gap. Our DFT code has no PAW file of Eu, Gd or Yb with 4f in the core, so VASP calculated these cells. The undoped ones are our DFT code's.", "check_against_measurements": "This method missed its check: for six elements, differences between mean shifts were 0.32 V off, where 0.25 was allowed and predicting no change gives 0.44. That supports a large change's direction, and not its size. The other quantities are unchecked. No measured shift was compared for Eu. No measured shift was compared for Pm.", "limits": "There is no silicon channel, gate metal or fixed charge, and the layer was put at the interface by hand. The potentials have no explicit long-range electrostatics. PET-MAD's energies favour large dipoles more than r²SCAN's do, so it probably exaggerates differences between layers. The slab's free faces can set its gap. The melt's height is fixed by an assumed volume for each oxide, which the added thickness mostly repeats.", "note": "This is one small glass. Its step scatters from glass to glass by 0.6 to 1.2 V, depending on the layer, so only the mean of many is a prediction. A state's shares are of its weight inside VASP's PAW spheres, and another division would give other shares.", "caution": "Some of these results are doubtful; see the notes after them.", "zero_of_the_shifts": "The blank only adds HfO₂ to HfO₂, which should shift nothing, yet its vacuum step lies 0.26 ± 0.05 V from that of the stack with no layer, for an unknown cause. So the zero of these shifts is unsure by about that much, and those from the blank were mostly more negative than the measured ones.", "threshold_shift_of_all_cells_V": {"mean": -0.5, "standard_error": 0.063, "cells": 128, "mean_from_the_stack_with_no_layer": -0.236}, "r2SCAN": {"vacuum_step_hafnia_less_silica_eV": -0.841, "slab_gap_eV": 3.212, "highest_filled_state_shares": {"O": 0.89, "Si": 0.0, "Hf": 0.02, "Pm": 0.05, "Eu": 0.04}, "lowest_empty_state_shares": {"O": 0.59, "Si": 0.4, "Hf": 0.0, "Pm": 0.01, "Eu": 0.01}, "threshold_shift_V": -1.545, "largest_force_left_eV_per_angstrom": 0.346, "dopants": {"Eu": {"effective_coordination_number": 5.22, "oxygen_bond_angstrom": 2.301, "share_of_its_oxygens_on_Si": 0.36, "share_of_its_oxygens_on_Hf": 0.36}, "Pm": {"effective_coordination_number": 4.81, "oxygen_bond_angstrom": 2.312, "share_of_its_oxygens_on_Si": 0.58, "share_of_its_oxygens_on_Hf": 0.33}}, "Si_O_Si_bridges": 39, "oxygens_on_one_Si": 16, "O_O_bonds": 0}, "structure_from_the_learned_potentials": {"cell_angstrom": [10.5, 10.5, 30.0], "elements": "O Si Si Si O O O Si O O O Si Si O Si O Si Si Si O Si O O Si O O O Si Si O O O O O Si O O Si O O Si O O O O Si O O Si O O O O Si O Si O O O Si Si O O Si O O O O O O O O Hf O O Hf O O O O Hf O O Hf Hf O Hf O O O Hf O Hf O O O O O Hf O Hf O O O Hf O O Hf O O Hf Hf O O Hf O O O O Hf Hf O O O O Hf O Hf O O Hf O O O Hf O O O Hf O Hf O O Hf O Pm O Pm O O O O Eu Eu O Pm O Pm O O O Pm Pm O", "tags": "11100011111001000110111001011001110001011000001100101011000001110010000121212211121221122211111221212111221211112122221122111122221211222222112111111111111111111111", "positions_angstrom": [[5.975, 6.672, 14.725], [5.33, 5.065, 11.093], [6.346, 7.365, 9.45], [1.159, 3.825, 6.24], [6.919, 7.622, 6.256], [6.469, 1.469, 6.477], [10.235, 4.126, 10.149], [10.205, 4.289, 11.779], [4.53, 3.642, 18.96], [7.724, 9.9, 11.237], [4.81, 9.006, 13.588], [8.874, 3.632, 6.566], [10.361, 4.846, 8.741], [3.593, 0.866, 13.861], [3.841, 4.795, 6.044], [1.033, 4.197, 7.827], [7.846, 0.888, 7.155], [7.293, 0.642, 10.333], [4.684, 9.914, 10.175], [4.77, 3.497, 5.645], [10.337, 7.007, 13.159], [0.81, 0.089, 11.144], [10.334, 8.436, 12.32], [8.081, 8.376, 7.14], [1.217, 0.791, 8.477], [10.465, 5.878, 12.022], [1.856, 8.238, 7.658], [3.579, 7.427, 17.535], [0.673, 10.347, 9.617], [8.982, 2.022, 6.859], [10.392, 9.069, 9.11], [6.531, 6.127, 10.488], [5.432, 8.47, 10.221], [1.011, 6.872, 14.261], [2.26, 1.358, 7.374], [3.602, 4.779, 7.643], [3.718, 9.927, 8.867], [7.418, 3.026, 12.309], [2.317, 4.683, 5.452], [7.715, 2.039, 11.035], [3.655, 9.983, 13.055], [7.567, 8.204, 8.699], [1.594, 2.268, 6.226], [10.159, 4.002, 5.614], [4.715, 6.122, 5.722], [6.066, 3.047, 6.528], [4.388, 5.978, 11.985], [5.67, 0.66, 10.093], [0.318, 7.854, 8.133], [0.245, 6.421, 8.907], [2.181, 9.215, 13.084], [8.157, 9.908, 6.599], [0.144, 0.253, 13.75], [4.162, 3.597, 8.586], [8.747, 3.974, 12.403], [6.561, 6.05, 16.029], [7.372, 3.883, 6.004], [3.384, 2.216, 8.187], [7.768, 0.681, 8.74], [3.17, 9.232, 7.491], [5.41, 7.195, 6.732], [4.339, 4.199, 10.066], [8.991, 7.055, 14.041], [0.7, 9.747, 12.666], [5.585, 6.609, 8.247], [2.811, 0.039, 6.598], [3.737, 10.167, 11.428], [9.612, 7.793, 7.012], [8.996, 4.578, 7.888], [4.389, 8.449, 6.8], [5.712, 3.369, 8.1], [3.129, 6.608, 16.25], [4.153, 0.034, 24.12], [10.059, 7.002, 18.778], [5.626, 0.035, 22.735], [3.158, 10.498, 20.389], [2.861, 8.792, 24.492], [8.146, 7.034, 22.54], [4.534, 0.044, 18.902], [9.513, 8.843, 20.387], [0.518, 1.775, 19.317], [8.149, 3.534, 22.542], [7.051, 8.835, 20.872], [4.153, 3.535, 24.122], [6.738, 5.288, 23.026], [4.238, 1.801, 20.564], [0.377, 5.109, 19.047], [5.621, 7.036, 22.732], [0.054, 1.784, 24.543], [0.054, 8.786, 24.545], [5.614, 1.803, 18.912], [9.439, 5.25, 20.509], [8.321, 3.469, 20.439], [0.472, 5.102, 17.03], [7.909, 1.505, 16.421], [2.9, 0.036, 22.534], [5.301, 8.784, 24.548], [1.747, 8.737, 20.838], [9.405, 3.534, 24.123], [4.31, 5.321, 20.839], [1.487, 5.289, 23.021], [1.752, 1.807, 20.924], [7.688, 9.784, 14.748], [9.563, 1.789, 20.744], [1.491, 1.787, 23.019], [0.369, 7.038, 22.73], [4.34, 8.637, 20.492], [6.741, 1.785, 23.028], [5.028, 2.055, 17.004], [3.071, 4.18, 14.712], [5.821, 8.955, 19.126], [8.438, 7.08, 20.373], [5.625, 3.536, 22.735], [7.009, 5.24, 20.908], [1.49, 8.787, 23.018], [0.374, 0.036, 22.729], [0.052, 5.286, 24.545], [5.299, 5.286, 24.548], [7.027, 0.06, 18.84], [3.189, 3.554, 20.484], [9.403, 7.036, 24.122], [8.151, 0.029, 22.542], [7.064, 3.577, 18.846], [1.761, 0.157, 18.932], [6.998, 1.794, 20.826], [8.368, 0.096, 20.379], [2.898, 3.537, 22.538], [9.408, 0.033, 24.121], [8.112, 5.288, 24.496], [8.114, 1.787, 24.497], [0.442, 8.984, 18.858], [2.858, 5.291, 24.492], [9.741, 3.389, 18.797], [4.029, 6.317, 18.683], [6.739, 8.785, 23.025], [2.894, 7.045, 22.536], [0.373, 3.538, 22.73], [2.862, 1.788, 24.491], [4.15, 7.037, 24.12], [5.302, 1.785, 24.548], [3.065, 7.05, 20.451], [1.842, 3.46, 18.889], [8.112, 8.785, 24.498], [5.776, 5.241, 19.293], [7.123, 2.34, 13.722], [5.992, 0.95, 15.181], [0.82, 3.364, 12.417], [7.177, 8.452, 13.105], [1.706, 5.415, 20.663], [6.908, 7.054, 18.985], [2.288, 7.92, 18.447], [9.755, 0.253, 18.727], [10.154, 6.899, 16.123], [9.486, 0.152, 15.774], [4.885, 8.356, 17.368], [1.687, 2.346, 14.156], [0.161, 2.082, 15.974], [3.438, 6.492, 13.926], [5.671, 5.191, 17.016], [10.455, 8.924, 16.857], [8.107, 5.888, 16.341], [3.378, 4.153, 16.873], [8.87, 3.434, 16.555], [6.16, 3.974, 11.92]]}, "structure_after_r2SCAN": {"cell_angstrom": [10.5, 10.5, 30.0], "elements": "O Si Si Si O O O Si O O O Si Si O Si O Si Si Si O Si O O Si O O O Si Si O O O O O Si O O Si O O Si O O O O Si O O Si O O O O Si O Si O O O Si Si O O Si O O O O O O O O Hf O O Hf O O O O Hf O O Hf Hf O Hf O O O Hf O Hf O O O O O Hf O Hf O O O Hf O O Hf O O Hf Hf O O Hf O O O O Hf Hf O O O O Hf O Hf O O Hf O O O Hf O O O Hf O Hf O O Hf O Pm O Pm O O O O Eu Eu O Pm O Pm O O O Pm Pm O", "tags": "11100011111001000110111001011001110001011000001100101011000001110010000121212211121221122211111221212111221211112122221122111122221211222222112111111111111111111111", "positions_angstrom": [[5.898, 6.881, 14.396], [5.244, 5.146, 11.087], [6.327, 7.396, 9.454], [1.159, 3.825, 6.24], [6.919, 7.622, 6.256], [6.469, 1.469, 6.477], [10.242, 4.109, 10.15], [10.102, 4.455, 11.749], [4.652, 3.935, 18.78], [7.65, 10.065, 11.292], [4.977, 9.624, 13.677], [8.874, 3.632, 6.566], [10.361, 4.846, 8.741], [3.452, 1.222, 13.736], [3.841, 4.795, 6.044], [1.033, 4.197, 7.827], [7.846, 0.888, 7.155], [7.234, 0.748, 10.301], [4.677, 9.969, 10.166], [4.77, 3.497, 5.645], [10.189, 7.21, 12.913], [0.906, 0.209, 11.114], [10.482, 8.629, 12.164], [8.081, 8.376, 7.14], [1.217, 0.791, 8.477], [10.06, 6.097, 11.765], [1.856, 8.238, 7.658], [3.528, 7.629, 17.254], [0.657, 10.366, 9.616], [8.982, 2.022, 6.859], [10.392, 9.069, 9.11], [6.47, 6.171, 10.5], [5.446, 8.536, 10.21], [0.864, 6.861, 13.977], [2.26, 1.358, 7.374], [3.602, 4.779, 7.643], [3.718, 9.927, 8.867], [7.328, 3.095, 12.203], [2.317, 4.683, 5.452], [7.61, 2.217, 10.86], [3.66, 10.283, 13.062], [7.567, 8.204, 8.699], [1.594, 2.268, 6.226], [10.159, 4.002, 5.614], [4.715, 6.122, 5.722], [6.066, 3.047, 6.528], [4.207, 6.06, 11.868], [5.625, 0.738, 10.014], [0.318, 7.854, 8.133], [0.245, 6.421, 8.907], [2.253, 9.406, 13.184], [8.157, 9.908, 6.599], [0.185, 0.471, 13.685], [4.162, 3.597, 8.586], [8.704, 3.953, 12.397], [6.503, 6.191, 15.652], [7.372, 3.883, 6.004], [3.384, 2.216, 8.187], [7.768, 0.681, 8.74], [3.17, 9.232, 7.491], [5.41, 7.195, 6.732], [4.329, 4.19, 10.066], [8.883, 7.45, 13.818], [0.796, 9.925, 12.654], [5.585, 6.609, 8.247], [2.811, 0.039, 6.598], [3.751, 10.234, 11.429], [9.612, 7.793, 7.012], [8.996, 4.578, 7.888], [4.389, 8.449, 6.8], [5.712, 3.369, 8.1], [3.079, 6.79, 15.982], [4.156, 0.372, 23.804], [10.027, 7.314, 18.571], [5.628, 0.373, 22.419], [3.176, 10.795, 20.09], [2.863, 9.13, 24.176], [8.148, 7.371, 22.224], [4.566, 0.349, 18.625], [9.504, 9.178, 20.124], [0.543, 2.081, 19.009], [8.152, 3.872, 22.225], [7.037, 9.161, 20.565], [4.156, 3.873, 23.806], [6.74, 5.625, 22.71], [4.235, 2.089, 20.267], [0.399, 5.446, 18.813], [5.623, 7.374, 22.416], [0.057, 2.122, 24.227], [0.056, 9.124, 24.229], [5.628, 2.085, 18.647], [9.459, 5.568, 20.254], [8.356, 3.79, 20.159], [0.347, 5.382, 16.832], [7.765, 1.927, 16.284], [2.903, 0.374, 22.218], [5.304, 9.121, 24.232], [1.76, 9.064, 20.545], [9.408, 3.872, 23.807], [4.351, 5.663, 20.57], [1.49, 5.627, 22.704], [1.758, 2.156, 20.613], [7.59, 9.989, 14.854], [9.572, 2.082, 20.437], [1.493, 2.124, 22.703], [0.372, 7.376, 22.414], [4.337, 8.925, 20.16], [6.743, 2.123, 22.712], [4.897, 2.377, 16.792], [3.005, 4.222, 14.638], [5.824, 9.249, 18.817], [8.45, 7.398, 20.087], [5.628, 3.874, 22.419], [7.034, 5.579, 20.613], [1.492, 9.125, 22.702], [0.377, 0.374, 22.413], [0.054, 5.624, 24.229], [5.301, 5.624, 24.232], [7.041, 0.345, 18.536], [3.23, 3.876, 20.208], [9.406, 7.373, 23.806], [8.154, 0.367, 22.226], [7.165, 3.963, 18.529], [1.782, 0.453, 18.654], [7.003, 2.134, 20.5], [8.371, 0.411, 20.075], [2.901, 3.875, 22.222], [9.411, 0.37, 23.805], [8.114, 5.625, 24.18], [8.117, 2.125, 24.181], [0.464, 9.279, 18.636], [2.861, 5.629, 24.175], [9.806, 3.714, 18.601], [3.998, 6.512, 18.39], [6.741, 9.123, 22.709], [2.896, 7.382, 22.22], [0.375, 3.875, 22.414], [2.864, 2.126, 24.175], [4.153, 7.375, 23.804], [5.304, 2.123, 24.232], [3.097, 7.336, 20.162], [1.93, 3.803, 18.581], [8.114, 9.122, 24.182], [5.82, 5.569, 19.008], [6.979, 2.247, 13.496], [5.941, 1.144, 15.068], [0.838, 3.855, 12.558], [7.067, 8.765, 13.148], [1.737, 5.718, 20.408], [6.926, 7.367, 18.68], [2.242, 8.101, 18.207], [9.769, 0.562, 18.429], [10.072, 7.184, 15.902], [9.392, 0.468, 15.78], [4.79, 8.619, 17.146], [1.577, 2.52, 14.122], [0.137, 2.413, 15.928], [3.112, 6.253, 13.765], [5.618, 5.436, 16.722], [10.516, 9.191, 16.674], [8.044, 5.986, 15.964], [3.501, 4.328, 16.766], [8.856, 3.768, 16.51], [6.094, 4.12, 11.979]]}, "notes_on_the_results": {"known_limit": "Where our DFT code holds a lanthanide's 4f shell in the core, it uses pslibrary's PAW files with an added f projector. That projector was set by agreement with VASP, so a repeat in VASP isn't wholly independent. "}, "run_times": ["melt and quench of 2 cells with the learned potential PET-MAD, 64 runs (164 atoms): 1,916 to 7,999 s each on 4 vCPUs (AMD EPYC, Intel Xeon).", "r²SCAN relaxation in VASP, 128 runs (164 atoms): 861 to 7,116 s each on 16 vCPUs (AMD EPYC, Intel Xeon).", "HSE06 single point in VASP, 4 runs (164 atoms): 1,146 to 2,007 s each on 16 vCPUs (AMD EPYC)."]}